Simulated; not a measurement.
{"formula": "Sr2ScGaSe5", "space_group": "Cmc2_1", "property": "spin–orbit splittings at the band edges", "method": {"name": "r²SCAN with spin–orbit coupling", "program": "dft", "known_error": "In our tests on 11 semiconductors with no atom heavier than tellurium, r²SCAN's split-off energies were typically 5% under the measured ones (in Carrier and Wei, arXiv:cond-mat/0403409), while its gaps are usually too narrow, and its spin splittings have had only one test against measurement (Sakano et al., arXiv:1205.3005)."}, "notes": ["The bands, and so the gap, were made self-consistent with spin–orbit coupling, with no atom moved.", "The remaining notes are on the crystal's structure and ground state.", "The gap in r²SCAN+rVV10 is typically 20 to 30% too narrow, by our tests."], "structure": {"cell": {"a": 4.007, "b": 18.112, "c": 12.685}, "sites": [["Sr", "4a", 0, 0.119, 0], ["Sr", "4a", 0, 0.1292, 0.3636], ["Sc", "4a", 0, 0.2091, 0.6585], ["Ga", "4a", 0, 0.4404, 0.2501], ["Se", "4a", 0, 0.0491, 0.6397], ["Se", "4a", 0, 0.2924, 0.0183], ["Se", "4a", 0, 0.3112, 0.3098], ["Se", "4a", 0, 0.3522, 0.679], ["Se", "4a", 0, 0.4982, 0.9126]], "relaxed_in": "r²SCAN+rVV10", "starting_structure": "a calculated one from the Alexandria database"}, "values": {"r²SCAN_gap_without_the_coupling_eV": 1.75, "r²SCAN_gap_with_the_coupling_eV": 1.64, "valence_top_at": "Γ", "conduction_bottom_at": "Γ", "valence_spin_splitting_meV": 0, "valence_spin_splitting_coefficient_α_eV_Å": 0.08, "conduction_spin_splitting_meV": 0, "conduction_spin_splitting_coefficient_α_eV_Å": 0.19}, "ground_state": {"method": "r²SCAN+rVV10", "program": "dft", "energy_above_hull_meV_per_atom": 8, "magnetic_order": "none"}, "notes_on_the_results": {"notes": ["Without the coupling, the valence edge at Γ has three levels within 72 meV. With it, the second pair of levels there lies 53 meV lower than the first, and the third 308 meV lower. The closest fit to one threefold level has a split-off energy of 277 meV. That doesn't count as a value, since without the coupling another level lies 337 meV lower, and the coupling here may be strong enough to mingle the two.", "Without the coupling, the conduction edge isn't a threefold level that lies clear of the other bands, so it gets no split-off energy.", "Spins at the valence edge: the band's two branches lie within 1 meV of each other. Near Γ they part by 2αk, with a linear coefficient α of 0.08 eV Å along [0 1 0] and next to nothing across it. The spins keep mostly to one axis, along [1 0 0]. Their component along it makes up 98% of their squared length, with each direction of k weighted by its splitting squared. But the spin–orbit field that splits the branches keeps less to one axis than the spins do, since they follow it more fully along some axes than along others. The field's share, which is the largest α² over the sum of α² along α's three principal axes, is 95%, and counts as the overall share. Rashba's pattern makes up 37% of the spins' squared length, with the same weights.", "Spins at the conduction edge: the band's two branches lie within 1 meV of each other. Near Γ they part by 2αk, with a linear coefficient α of 0.19 eV Å along [1 0 0] and next to nothing across it. The spins keep mostly to one axis, along [0 1 0]. Their component along it makes up 97% of their squared length, with each direction of k weighted by its splitting squared. Rashba's pattern makes up 66% of the spins' squared length, with the same weights."]}, "run_times": {"this_property": ["r²SCAN single point, 2 runs (18 atoms): 26 s (20 k-points) and 63 s (80 k-points) on 4 vCPUs (AMD EPYC).", "r²SCAN single point with band energies (18 atoms, 20 k-points, bands at 48 k-points): 20 s on 16 vCPUs (AMD EPYC).", "r²SCAN single point with band energies, 2 runs (18 atoms, 20 k-points): 26 s (bands at 4 k-points) and 33 s (bands at 8 k-points) on 4 vCPUs (AMD EPYC).", "r²SCAN+SOC single point with band energies (18 atoms, 20 k-points, with a search for the band edges over many further k-points): 2.3 min on 16 vCPUs (AMD EPYC).", "Together these used 52 vCPU-minutes."]}}